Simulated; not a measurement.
{"formula": "Rb3PdH5", "space_group": "P4/mbm", "property": "lattice thermal conductivity", "of": {"temperature_K": 600}, "method": {"name": "the phonons' Boltzmann equation with three-phonon, four-phonon and isotope scattering, and wave-like tunnelling between branches, on forces from r²SCAN", "program": "The DFT code, phono3py 4.13 and FourPhonon 1.3, with our own scripts for the force constants", "known_error": "In our tests near 300 K, some in PBEsol, crystals that were too anharmonic for this method or had imaginary modes came out at 0.3 to 4 times the measured value."}, "notes": ["An element's sites are numbered in the order in which the structure lists them.", "Wavevectors q are in the reciprocal axes of the conventional cell.", "The remaining notes are on the crystal's structure and ground state.", "The gap in r²SCAN is typically 20 to 30% too narrow, by our tests."], "caution": "Some of these results are doubtful; see the notes after them.", "structure": {"cell": {"a": 7.727, "c": 6.024}, "sites": [["Rb", "2a", 0, 0, 0], ["Rb", "4h", 0.1841, 0.6841, 0.5], ["Pd", "2d", 0, 0.5, 0], ["H", "2b", 0, 0, 0.5], ["H", "8k", 0.3922, 0.8922, 0.1911]], "relaxed_in": "r²SCAN", "starting_structure": "a measured one, of the deuterated compound, from the Crystallography Open Database"}, "values": {"conductivity_W_per_m_K": null}, "ground_state": {"method": "r²SCAN", "program": "dft", "energy_above_hull_meV_per_atom": 0, "magnetic_order": "none"}, "notes_on_the_results": {"notes": ["The conductivity isn't settled, since in displacements as large as thermal motion's at 600 K the cubic forces are 35.9% of the harmonic ones, and we trust force constants of the lattice at rest only up to 30%. The fitted force constants give no imaginary phonon.", "Its phonons' widths are on average 55.6% of their frequencies, counting none as over 100%, where we trust this perturbation theory only up to 8%. Without four-phonon scattering, whose calculated rates are unsure once they are so high, the mean width would be 17.0%. The solution itself came to 0.74 W/(m K), as a mean over directions. That and the figures below may be far off, and count as no values. In our tests, crystals that were too anharmonic mostly came out at 0.4 to 0.9 times their measured conductivities, but CuI at 4 times. The force constants were fitted to the forces in 66 randomly displaced supercells, with Born charges found by perturbation theory with r²SCAN.", "By direction, the solution came to 0.60 W/(m K) in the plane of a and b, and 1.01 along c.", "The heat capacity is 1.71 MJ/(m³ K). In displacements as large as classical thermal motion's, the cubic forces are 36% of the harmonic ones. The strongest bonds set that figure, which says little of a loosely held atom. Over all the modes, most of which carry little heat, the phonons' widths are on average 55.6% of their frequencies, and would be 17.0% without four-phonon scattering. Four-phonon collisions make 47% of the scattering of those that carry the heat.", "Half of the heat is carried by phonons below 47 cm⁻¹, and nine tenths below 495, in a spectrum that reaches 1891 and whose widest gap runs from 779 to 1520. Half is carried by free paths of over 0.49 nm, in modes that hold 3.1% of the heat capacity. Half is carried by phonons that are faster than 1.4 km/s, and half by those that live longer than 0.67 ps. These medians follow whichever modes still carry the heat, so more scattering can raise them.", "By frequency, in steps of 100 cm⁻¹ from zero, the shares of the heat are 84, 4, 0, 0, 2 and 6%, with 4% above 600. By branch, counted from the lowest at each wavevector, the first 6 carry 6, 16, 23, 2, 1 and 2%, and the other 48 together 50%.", "These are the 8 modes with the largest shares of the heat on this mesh of 441 wavevectors, each with its number of equivalent wavevectors, its frequency, speed and lifetime, and their joint share: branch 3 at q = (0, 0, 1/9), ×2, 19 cm⁻¹, 3.1 km/s, 5.2 ps, 6.6%; branch 2 at q = (1/7, 0, 0), ×4, 12 cm⁻¹, 1.9 km/s, 5.4 ps, 5.1%; branch 3 at q = (1/7, 0, 0), ×4, 16 cm⁻¹, 2.6 km/s, 2.6 ps, 4.6%; branch 3 at q = (1/7, 0, 1/9), ×8, 24 cm⁻¹, 2.7 km/s, 1.3 ps, 4.4%; branch 2 at q = (1/7, 0, 1/9), ×8, 14 cm⁻¹, 1.6 km/s, 2.6 ps, 3.1%; branch 2 at q = (1/7, 1/7, 1/9), ×8, 18 cm⁻¹, 1.6 km/s, 2.8 ps, 3.1%; branch 3 at q = (1/7, 1/7, 0), ×4, 25 cm⁻¹, 2.8 km/s, 1.1 ps, 1.9%; branch 3 at q = (1/7, 1/7, 1/9), ×8, 29 cm⁻¹, 2.5 km/s, 0.48 ps, 1.2%. The modes nearest Γ also stand for the longer waves that the mesh misses, so their shares, and those of the lowest frequencies, depend on the mesh. The four-phonon rates are sampled at random, so the lifetime and share of a mode that is scattered mostly that way can be far off.", "It would be 16% higher without four-phonon scattering, the same with one isotope of each element, and the same by relaxation times. Tunnelling between modes gives 90% of it, or 0.67 W/(m K), which is left out of the shares of the heat above. In grains of 100 nm, whose walls scatter every phonon, it is 0.74 W/(m K), or 100% as much. That includes 0.67 W/(m K) of tunnelling, which was calculated again with the walls' scattering added to the modes' widths. Of the heat in those grains, tunnelling aside, half is carried below 51 cm⁻¹ and nine tenths below 506, and the lowest three branches carry 43%. With tunnelling, the conductivity within such a grain is 0.60 W/(m K) along a, 0.60 along b and 1.01 along c. Tunnelling isn't calculated again for the mean values without four-phonon scattering and with one isotope of each element, but is held at 0.67 W/(m K).", "By the fitted force constants, the lowest optical mode at Γ is 40 cm⁻¹, moving the atoms mostly perpendicular to c, with 92% of its kinetic energy on Rb (76% on Rb1 and 15% on Rb2); and the lowest mode of the waves that double the cell, at Z, is 20 cm⁻¹, with 88% of its kinetic energy on Rb (55% on Rb1 and 33% on Rb2) and 12% on Pd. Under 40 cm⁻¹ the fit can be off by tens of cm⁻¹, and can hide a weak instability. A mode can be low because its atoms are heavy, so these shares needn't show which atom is held most loosely.", "At 600 K its phonons are strongly damped. Heat then also shifts their frequencies, which is left out, and can change the value by a third or more. The widths and the four-phonon share may be too high, and the conductivity too low, since the crystal has stiff bonds, with phonons up to 1891 cm⁻¹, and where such bonds swing, as in a molecular ion, this method can overstate four-phonon scattering. Hydrogen's zero-point motion is large, and its effect on the force constants is left out. In our test, r²SCAN gave LiH 1.5 times its measured conductivity, and NaH 3 times a pressed pellet's.", "A separate calculation of its harmonic spectrum, by frozen waves, found no imaginary mode at its own wavevectors."]}, "run_times": {"this_property": ["Drawing of randomly displaced supercells: 1 s on 4 vCPUs (Intel Xeon).", "r²SCAN single point, 70 runs: from 9 s (72 atoms, 4 k-points) to 37 s (90 atoms, 6 k-points) on 16 vCPUs (AMD EPYC), summing to 20 min.", "r²SCAN DFPT permittivity and Born charges with their ground state (18 atoms, 36 k-points, further k-points of its own for the field's response): 11 s on 16 vCPUs (AMD EPYC).", "phono3py and FourPhonon, phonon Boltzmann transport with three-phonon scattering and randomly sampled four-phonon processes, after a fit of force constants to given forces (18 atoms, 441 three-phonon q-points): 2.4 min on 16 vCPUs (Intel Xeon).", "Together these used 6.1 vCPU-hours."]}}